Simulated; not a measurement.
{"formula": "PaVSiO6", "space_group": "P312", "property": "relaxed structure and formation energy", "method": {"name": "r²SCAN", "program": "our DFT code", "known_error": "On compounds of Pa to Cm in our tests, with or without rVV10, it missed over 50 measured formation enthalpies by 0.07 to 0.08 eV per atom and 147 volumes by 2.2% on average. Its competing phases and elements may have used any of our builds. Put on one zero, their energies agreed within 0.13 meV per atom in nine of ten, but about one magnetic run in fifty ended in another state."}, "notes": ["A learned potential took the relaxation's first steps, and DFT finished it. No distortion of lower symmetry was looked for, except any that an order of spins or orbitals brings, so the crystal may be unstable against one.", "The values with spin–orbit coupling rest on a further run, with no atom moved and the spins started along c. All the others leave it out. With Pa to Cm we haven't tested the coupling's effect on the formation energy against measurement, and it can differ much between functionals and between programs.", "The hull is built from a list of measured and predicted phases of these elements, in the same method. Most of those were relaxed by a learned potential and then loosely by DFT, which in a few left the potential's cell as it was.", "In our tests the cohesive energies of 22 transition metals missed by 0.4 eV per atom on average, and a compound carries its elements' errors in proportion.", "In our tests the cohesive energies of Th to Cm missed by up to 1 eV per atom.", "Our list of phases has no other structure of this formula, so none was compared.", "Few compounds of Pa have been made, so a missing competing phase is likelier than usual.", "Protactinium has no stable isotope, so this crystal is radioactive.", "Its gap is called direct or indirect in the zone of the magnetic cell, which is 4 times as large as the crystal's primitive cell and folds its bands.", "r²SCAN can choose the wrong magnetic order, or give one to a crystal that really has none."], "caution": "Some of these results are doubtful; see the notes after them.", "values": {"formation_energy_eV_per_atom": -3.159, "energy_above_hull_meV_per_atom": 95, "cohesive_energy_eV_per_atom": 6.8, "band_gap_eV": 0.73, "gap_is_direct": false, "least_direct_gap_eV": 0.76, "density_g_per_cm3": 6.82, "volume_Å3_per_atom": 10.99, "magnetic_order": "antiferromagnetic", "kind_of_order_is_decided_in_this_method": true, "net_moment_μB_per_formula_unit": 0.0, "formation_energy_with_spin_orbit_eV_per_atom": -3.172, "band_gap_with_spin_orbit_eV": 0.71, "dimensions_of_bonding": 3, "is_polar": false, "nearest_neighbours_Å": {"Si–O": 1.79, "V–O": 1.98, "Pa–O": 2.21}, "neighbours": {"Pa": "6 O at 2.21 Å [PaO₆ octahedron, angles 87 to 97°]", "V": "6 O at 1.98 Å [VO₆ octahedron, angles 77 to 96°]", "Si": "6 O at 1.79 Å [SiO₆ octahedron]", "O": "1 Si at 1.79 Å, 1 V at 1.98 Å and 1 Pa at 2.21 Å"}, "shortest_distances_of_other_pairs_Å": {"V–Si": 2.85, "Pa–V": 3.69, "Pa–Si": 3.69}, "lowest_mixture_of_other_formulas": [{"formula": "PaVO4", "space_group": "P2/c", "share_of_atoms": 0.667, "formation_energy_eV_per_atom": -3.371, "structure_is_from": "our own calculations"}, {"formula": "SiO2", "space_group": "P3_221", "share_of_atoms": 0.333, "formation_energy_eV_per_atom": -3.021, "structure_is_from": "the Materials Project"}], "energy_above_that_mixture_meV_per_atom": 95}, "structure": {"cell": {"a": 4.931, "c": 4.697}, "sites": [["Pa", "1a", 0, 0, 0], ["V", "1d", "1/3", "2/3", 0.5], ["Si", "1f", "2/3", "1/3", 0.5], ["O", "6l", 0.371, 0.0293, 0.7164]], "relaxed_in": "r²SCAN", "before_relaxation": {"source": "a calculated one from the Alexandria database", "space_group": "P312", "cell": {"a": 4.994, "c": 4.722}, "sites": [["Pa", "1a", 0, 0, 0], ["V", "1d", "1/3", "2/3", 0.5], ["Si", "1f", "2/3", "1/3", 0.5], ["O", "6l", 0.3695, 0.0318, 0.7185]]}}, "repeats": [{"of": "relaxation and ground state", "report": ["VASP relaxed PaVSiO₆ again in r²SCAN, from our DFT code's structure but with its own starting spins, with VASP's own PAW files and energies of the elements. Our DFT code's values are in brackets.", "It has space group P312, with a = 4.932 Å (4.931 Å), c = 4.697 Å (4.697 Å), and no atom shifted by more than 0.001 Å within the cell.", "Formation energy: −3.168 eV per atom (−3.159).", "Volume: 10.99 Å³ per atom (10.99).", "Gap: 0.75 eV (0.73).", "Net moment: 0.00 μB per formula unit (0.00).", "Largest site moment: 1.44 μB (1.44).", "Magnetism: antiferromagnetic, with no net moment. Spins are opposed in half of the V–V pairs at 4.70 Å and in 2/3 at 4.93 Å. The moments within atomic spheres, whose radii are about 0.4 of each atom's shortest bond and so grow with it, are Pa ±0.04 and 0.00; V ±1.44 μB.", "This is the lowest state found from seven collinear starts. On the structure relaxed from parallel spins, rougher runs with fewer k-points give the states these energies in meV per V, by the share of V–V pairs that are opposed: none at 4.70 Å and 2/3 at 4.93 Å, −5.3; this order (half at 4.70 Å and 2/3 at 4.93 Å), −5.3; all at 4.70 Å and 2/3 at 4.93 Å, −5.2; parallel, 0. With the full k-points, and relaxed only where that promised a gain, this state lies 6.1 meV per V below parallel spins. Relaxing this order promised next to no gain, so its structure is the one to which the parallel start relaxed. The order that is lowest in the list ends 0.9 meV per V above this one. The list leaves out further states, from +1.0 up."], "run_times": {"this_calculation": ["The learned potential PET-OMat, finite-difference Hessian to precondition DFT's relaxation (9 atoms): 11 s on 4 vCPUs (Intel Xeon)."]}}], "notes_on_the_results": {"notes": ["Through its 6 O, Pa shares corners with 6 V and 6 Si. Through its 6 O, V shares edges with 3 Si, and corners with 6 Pa. Through its 6 O, Si shares edges with 3 V, and corners with 6 Pa.", "The formation energy is relative to tetragonal Pa, bcc V, diamond Si and O₂ molecules.", "Without a U, the gap in r²SCAN of a compound with moments on an open d shell can be several times too narrow."]}, "run_times": {"relaxation_and_ground_state": ["The learned potential PET-OMat, first guess at the structure, which DFT may not use (9 atoms): 8 s on 4 vCPUs (Intel Xeon).", "Our DFT code, r²SCAN single point, 6 runs: from 8 s (9 atoms, 6×6×6 k-mesh, light settings) to 30 s (18 atoms, 108 k-points, spin-polarised, light settings) on 4 vCPUs (Intel Xeon), summing to 1.8 min.", "Our DFT code, r²SCAN single point, 6 runs (spin-polarised): from 16 s (18 atoms, 108 k-points, light settings) to 2.5 min (36 atoms, 128 k-points) on 16 vCPUs (Intel Xeon), summing to 5.4 min.", "Our DFT code, r²SCAN relaxation (9 atoms, 6×6×6 k-mesh, spin-polarised, 5 steps): 15 s on 16 vCPUs (Intel Xeon).", "Our DFT code, r²SCAN single point with band energies, 3 runs (36 atoms, spin-polarised): from 22 s (36 k-points, bands at 14 k-points) to 3.5 min (128 k-points, bands at 45 k-points) on 16 vCPUs, summing to 7.0 min.", "Our DFT code, r²SCAN+SOC single point with band energies (36 atoms, 36 k-points, bands at 14 k-points): 57 s on 16 vCPUs (AMD EPYC).", "Together these used 3.8 vCPU-hours."]}}